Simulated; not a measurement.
{"formula": "AgCu2PS4", "space_group": "I-42m", "property": "point defect", "of": {"defect": "Ag on Cu's site"}, "method": {"name": "HSE06 supercell at one k-point, with the atoms held where r²SCAN left them after a search in PBEsol, and corrected for its size", "program": "VASP 6.6.1, with our DFT code for the band gap and the permittivities, and pydefect 0.10.1 for the correction"}, "notes": ["Charges from +2 to −2 were calculated, in a supercell of 48 atoms whose images lie 10.0 Å apart. There, at one mean-value k-point, away from Γ, VASP relaxed 16 defect structures with PBEsol, and then, with r²SCAN, the best at each charge that the defect held. A relaxation stops, often at its first step in the second functional, once it is predicted to gain under 4 meV more in the first or 8 meV in the second, and that gain is counted. One that runs out of steps may have up to 50 meV left. The size correction (after Kumagai and Oba) uses a static permittivity of 9.8 to 10.0 by axis.", "An electron that might trap itself beside it wasn't sought. Only the nearest neighbours are listed, so longer bonds may be left out.", "The remaining notes are on the crystal's structure and ground state.", "r²SCAN puts Cu's and Ag's filled d levels too high, so such a compound's gap is typically 0.6 to 1.1 eV too narrow, and can close."], "caution": "Some of these results are doubtful; see the notes after them.", "values": {"host_band_gap_eV": 2.53, "stable_charges": [0], "transition_levels": []}, "structure": {"cell": {"a": 5.503, "c": 9.73}, "sites": [["Ag", "2a", 0, 0, 0], ["Cu", "4d", 0, 0.5, 0.25], ["P", "2b", 0, 0, 0.5], ["S", "8i", 0.2139, 0.2139, 0.3722]], "relaxed_in": "r²SCAN", "starting_structure": "a calculated one from the Alexandria database"}, "ground_state": {"method": "r²SCAN", "program": "our DFT code", "energy_above_hull_meV_per_atom": 0, "magnetic_order": "none"}, "notes_on_the_results": {"notes": ["VASP then ran HSE06 on three of the defect's structures and on the perfect cell, with the atoms held. Those are the states that were stable in r²SCAN or might become so, with any other spin that lay lowest in PBEsol but that neither of the two could hold, and the hybrid hasn't tested any other charge. The valence-band top is the perfect cell's highest level, moved by r²SCAN's step from its k-point to the true top, and the gap of 2.5 eV is HSE06's by our DFT code.", "The defect is neutral at every Fermi level, with no level found in the gap. No positive state was found to be stable in the gap. No negative state was found to be stable in the gap (though the crossing (0/−2) lies only 0.12 eV inside the conduction band).", "Counting from the valence-band top, the study from r²SCAN's energies, in the same gap, has no level in the gap.", "At a charge of 0, it has 4 S at 2.50 Å, where Cu had 4 S at 2.30 Å.", "At a charge of −2 at least one starting structure didn't settle, or rearranged the whole cell, and is left out. Where Ag has a partly filled d or f shell, its levels are less sure, since its structures and spins come from semilocal functionals, and a hybrid too can misplace such a shell.", "HSE06 often makes so wide a gap too narrow, by a few tenths of an eV or, in the widest, by over 2 eV, so levels may lie further from one edge or both than is given, and one just inside the true gap may be missed.", "Another form of this crystal is 2 meV per atom lower, so this one may be unstable to a distortion that this supercell can't hold."], "on_the_method": {"known_error": "This sort of defect wasn't checked systematically, but donors' levels deeper than 0.1 eV were 0.3 eV from measured ones on average, and anion vacancies' 0.5 eV."}}, "run_times": {"this_property": ["Our DFT code, r²SCAN single point (8 atoms, 75 k-points): 4 s on 4 vCPUs (AMD EPYC).", "Our DFT code, HSE06 single point with band energies (8 atoms, 75 k-points, bands at 3 k-points): 39 s on 16 vCPUs (AMD EPYC).", "Our DFT code, r²SCAN single point with band energies (8 atoms, 147 k-points, bands at 4 k-points): 10 s on 4 vCPUs (AMD EPYC).", "Our DFT code, r²SCAN DFPT Γ-point phonons, permittivity and Born charges with their ground state (8 atoms, 5×5×5 k-mesh, further k-points of its own for the field's response): 34 s on 16 vCPUs (AMD EPYC).", "pydefect, finite-size charge corrections, 17 runs: 1 to 3 s each on 4 vCPUs (AMD EPYC), summing to 35 s.", "Its runs, timed or not, include those on the perfect crystal, and the semilocal search for the defect's structures."]}}